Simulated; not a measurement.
{"material": "amorphous SiO₂/largely crystalline HfO₂ with an oxide layer of 75% P and 25% Po", "family": "dipole layers between amorphous silica and largely crystalline hafnia", "design": {"dopant": "P", "codopant": "Po", "share": 25}, "added_cations_1e14_per_cm2": {"P": 5.44, "Po": 1.81}, "method": "Learned potentials made this structure. NEP89 quenched the two films, and PET-MAD relaxed them, and then, with every mass set to 25 u, melted the middle of the stack at 5000 K, held it at 3200 K for 4.5 ps, cooled it to 1400 K in 9 ps and then to 100 K, and relaxed it. r²SCAN at 500 eV (PAW, Γ point, dipole correction) then relaxed it for up to 12 steps, towards 0.12 eV/Å. Atoms tagged 0 stayed where the potentials put them, and those tagged 2 moved as one body. The undoped stacks' and crystalline oxides' values were calculated beforehand in the DFT code, with the same PAW files. A threshold shift is the vacuum step of a blank, which is the same stack with a layer of HfO₂, less this stack's. In trials with P alone, no chain of bonds joined the silica to the hafnia in 3 of 16 cells. The shift of such a cell is that of two separate faces with the oxide between them, and not of a bonded gate stack.", "check_against_measurements": "This method missed its check: for six elements, differences between mean shifts were 0.32 V off, where 0.25 was allowed and predicting no change gives 0.44. That supports a large change's direction, and not its size. The other quantities are unchecked. No measured shift was compared for P. No measured shift was compared for Po.", "limits": "There is no silicon channel, gate metal or fixed charge, and the layer was put at the interface by hand. The potentials have no explicit long-range electrostatics. PET-MAD's energies favour large dipoles more than r²SCAN's do, so it probably exaggerates differences between layers. The slab's free faces can set its gap. The melt's height is fixed by an assumed volume for each oxide, which the added thickness mostly repeats.", "note": "This is one small glass. Its step scatters from glass to glass by 0.6 to 1.2 V, depending on the layer, so only the mean of many is a prediction. A state's shares are as the DFT code divides it among the atoms, and another division would give other shares.", "zero_of_the_shifts": "The blank only adds HfO₂ to HfO₂, which should shift nothing, yet its vacuum step lies 0.26 ± 0.05 V from that of the stack with no layer, for an unknown cause. So the zero of these shifts is unsure by about that much, and those from the blank were mostly more negative than the measured ones.", "threshold_shift_of_all_cells_V": {"mean": -1.216, "standard_error": 0.086, "cells": 121, "mean_from_the_stack_with_no_layer": -0.967}, "r2SCAN": {"vacuum_step_hafnia_less_silica_eV": -1.47, "slab_gap_eV": 2.922, "highest_filled_state_shares": {"O": 0.94, "Si": 0.0, "Hf": 0.05, "P": 0.0, "Po": 0.0}, "lowest_empty_state_shares": {"O": 0.46, "Si": 0.01, "Hf": 0.0, "P": 0.04, "Po": 0.5}, "threshold_shift_V": 0.472, "largest_force_left_eV_per_angstrom": 2.611, "dopants": {"P": {"effective_coordination_number": 3.91, "oxygen_bond_angstrom": 1.544, "share_of_its_oxygens_on_Si": 0.09, "share_of_its_oxygens_on_Hf": 0.43}, "Po": {"effective_coordination_number": 4.34, "oxygen_bond_angstrom": 2.155, "share_of_its_oxygens_on_Si": 0.11, "share_of_its_oxygens_on_Hf": 0.0}}, "Si_O_Si_bridges": 47, "oxygens_on_one_Si": 3, "O_O_bonds": 0}, "structure_from_the_learned_potentials": {"cell_angstrom": [10.5, 10.5, 30.0], "elements": "O O Si Si Si Si O Si O O O Si O O O O O O O O Si Si Si Si O O O O O O O Si O O O O O O Si O Si O O O Si Si Si Si O O Si Si Si O O O Si O O O O O O Si Si Si O O O O O O Hf O O O Hf O Hf O O Hf Hf O Hf O O O O Hf O Hf Hf O O O O O O O O O O O O O O O O Hf O O Hf Hf O Hf O O O O Hf Hf Hf O Hf Hf Hf Hf O O O O O O Hf O O O O Hf Hf O O Hf P O O Po O O O P O O O O P O O O O O O Po O O P P O O P", "tags": "010000111110011101010010010000100010011011011011111011111011000100110000112111222221222122211122112221212111111212222112121212211211222112112121111111111111111111111111111", "positions_angstrom": [[1.488, 1.186, 6.871], [3.789, 1.422, 10.018], [5.208, 3.607, 6.215], [2.001, 6.512, 8.436], [0.108, 1.765, 7.566], [2.524, 10.424, 6.645], [0.275, 3.598, 11.034], [8.019, 0.906, 11.872], [3.671, 2.709, 12.499], [3.706, 0.09, 12.341], [6.979, 2.108, 11.824], [10.142, 4.735, 7.865], [2.964, 9.984, 8.164], [9.461, 8.622, 10.57], [4.557, 9.485, 10.094], [5.917, 10.274, 15.021], [0.076, 7.246, 5.072], [7.972, 7.34, 12.395], [6.92, 10.474, 6.084], [5.425, 6.575, 11.512], [5.449, 0.636, 6.418], [6.545, 5.991, 6.357], [4.252, 4.2, 12.82], [3.738, 6.014, 6.08], [5.057, 3.62, 7.832], [6.615, 3.819, 9.857], [7.717, 6.801, 5.601], [5.443, 2.107, 5.738], [2.614, 6.814, 5.247], [1.752, 9.341, 5.713], [2.508, 6.846, 9.928], [5.653, 4.68, 8.895], [9.348, 0.839, 7.056], [1.266, 7.563, 7.44], [6.999, 7.976, 10.118], [9.539, 5.99, 7.045], [3.376, 6.123, 7.665], [3.402, 7.896, 11.884], [9.601, 4.672, 10.745], [9.103, 8.836, 6.186], [4.317, 9.207, 11.69], [0.183, 1.675, 9.193], [10.342, 3.314, 7.085], [9.551, 1.357, 11.645], [6.907, 3.66, 11.426], [9.23, 7.217, 6.001], [3.224, 1.456, 11.557], [6.549, 7.67, 11.654], [4.447, 5.253, 9.818], [9.201, 4.53, 9.175], [0.275, 1.996, 10.798], [4.172, 0.146, 9.043], [3.815, 6.392, 10.953], [8.335, 4.355, 11.69], [10.093, 6.151, 11.152], [10.483, 7.913, 13.028], [9.487, 7.516, 11.788], [7.96, 9.428, 8.281], [1.622, 1.414, 11.439], [7.631, 10.466, 10.641], [6.523, 4.466, 5.789], [3.907, 4.44, 5.652], [3.986, 0.092, 5.898], [8.064, 9.139, 9.849], [1.427, 7.761, 5.823], [8.323, 10.082, 6.854], [5.785, 4.239, 12.398], [3.269, 5.314, 12.16], [5.176, 6.732, 5.89], [1.083, 5.178, 8.476], [6.45, 5.825, 8.007], [5.37, 0.556, 8.037], [7.706, 1.76, 20.82], [6.972, 5.845, 18.864], [7.547, 4.217, 23.106], [3.102, 6.278, 15.658], [9.685, 9.748, 19.542], [9.22, 5.791, 21.18], [7.548, 7.998, 24.485], [0.552, 6.751, 22.904], [4.048, 4.223, 23.116], [5.798, 5.334, 23.389], [4.046, 8.001, 24.491], [7.671, 0.372, 19.301], [5.798, 0.089, 23.398], [0.548, 4.222, 23.115], [9.297, 1.452, 24.878], [2.546, 2.9, 20.467], [2.296, 1.457, 24.885], [4.047, 2.753, 24.509], [5.798, 1.454, 24.876], [0.499, 6.609, 20.727], [7.464, 6.709, 20.733], [9.292, 2.861, 21.22], [2.298, 9.149, 24.922], [2.297, 3.901, 24.928], [5.809, 2.771, 20.804], [2.752, 3.662, 17.268], [9.294, 3.897, 24.927], [0.55, 9.476, 23.106], [4.04, 1.504, 22.922], [8.412, 6.366, 16.165], [2.296, 6.707, 24.869], [5.802, 0.267, 21.245], [7.546, 1.499, 22.92], [10.296, 1.178, 19.163], [10.087, 5.359, 14.438], [5.852, 5.409, 21.201], [8.298, 10.046, 15.605], [5.893, 4.085, 19.34], [3.596, 9.1, 17.204], [4.036, 6.752, 22.905], [6.612, 6.746, 17.01], [0.549, 7.999, 24.49], [5.8, 9.145, 24.917], [2.298, 0.095, 23.403], [7.548, 9.472, 23.099], [0.24, 8.453, 20.555], [9.323, 0.292, 21.325], [4.046, 9.476, 23.106], [6.28, 9.476, 19.566], [0.547, 2.752, 24.51], [3.976, 1.412, 20.788], [9.299, 6.702, 24.857], [0.555, 2.0, 20.826], [9.298, 5.333, 23.389], [2.297, 5.339, 23.394], [4.151, 6.646, 20.75], [5.73, 7.941, 20.812], [5.801, 3.899, 24.928], [3.329, 7.977, 19.453], [2.268, 0.514, 21.314], [5.796, 6.705, 24.856], [0.549, 1.504, 22.923], [7.547, 2.75, 24.506], [2.319, 5.691, 21.235], [7.71, 3.09, 18.924], [9.296, 9.142, 24.915], [1.085, 6.049, 18.942], [9.5, 2.751, 18.048], [9.299, 0.089, 23.398], [8.082, 8.399, 19.913], [7.546, 6.746, 22.902], [2.196, 4.476, 19.113], [7.319, 0.5, 14.795], [4.545, 2.159, 15.99], [9.581, 9.457, 17.546], [1.214, 6.735, 14.201], [0.405, 6.754, 16.172], [5.176, 5.164, 16.819], [4.608, 2.548, 18.506], [3.686, 2.463, 17.262], [7.34, 1.912, 15.167], [2.837, 1.16, 17.267], [7.791, 0.175, 13.325], [4.16, 10.294, 19.32], [3.059, 9.306, 18.699], [1.659, 9.747, 18.753], [5.545, 6.796, 15.183], [5.803, 8.965, 12.323], [9.714, 1.336, 16.636], [4.372, 4.535, 14.452], [6.195, 8.434, 17.834], [3.915, 0.08, 15.717], [4.135, 5.197, 19.337], [9.841, 4.422, 16.806], [4.492, 5.697, 15.492], [9.765, 5.679, 15.963], [0.381, 9.934, 15.409], [0.413, 3.511, 19.239], [9.756, 10.318, 16.287]]}, "structure_after_r2SCAN": {"cell_angstrom": [10.5, 10.5, 30.0], "elements": "O O Si Si Si Si O Si O O O Si O O O O O O O O Si Si Si Si O O O O O O O Si O O O O O O Si O Si O O O Si Si Si Si O O Si Si Si O O O Si O O O O O O Si Si Si O O O O O O Hf O O O Hf O Hf O O Hf Hf O Hf O O O O Hf O Hf Hf O O O O O O O O O O O O O O O O Hf O O Hf Hf O Hf O O O O Hf Hf Hf O Hf Hf Hf Hf O O O O O O Hf O O O O Hf Hf O O Hf P O O Po O O O P O O O O P O O O O O O Po O O P P O O P", "tags": "010000111110011101010010010000100010011011011011111011111011000100110000112111222221222122211122112221212111111212222112121212211211222112112121111111111111111111111111111", "positions_angstrom": [[1.488, 1.186, 6.871], [3.797, 1.427, 10.005], [5.208, 3.607, 6.215], [2.001, 6.512, 8.436], [0.108, 1.765, 7.566], [2.524, 10.424, 6.645], [0.352, 3.684, 10.967], [8.066, 1.02, 11.816], [3.666, 2.779, 12.394], [3.702, 0.162, 12.375], [6.974, 2.174, 11.999], [10.142, 4.735, 7.865], [2.964, 9.984, 8.164], [9.367, 8.708, 10.569], [4.488, 9.49, 10.143], [7.158, 9.954, 15.468], [0.076, 7.246, 5.072], [7.9, 7.329, 12.331], [6.92, 10.474, 6.084], [5.298, 6.741, 11.441], [5.449, 0.636, 6.418], [6.545, 5.991, 6.357], [4.227, 4.256, 12.703], [3.738, 6.014, 6.08], [5.057, 3.62, 7.832], [6.615, 3.779, 9.84], [7.717, 6.801, 5.601], [5.443, 2.107, 5.738], [2.614, 6.814, 5.247], [1.752, 9.341, 5.713], [2.513, 6.903, 9.915], [5.653, 4.68, 8.895], [9.348, 0.839, 7.056], [1.266, 7.563, 7.44], [6.866, 8.174, 10.167], [9.539, 5.99, 7.045], [3.376, 6.123, 7.665], [3.242, 7.986, 11.982], [9.615, 4.691, 10.698], [9.103, 8.836, 6.186], [4.21, 9.246, 11.726], [0.212, 1.693, 9.182], [10.342, 3.314, 7.085], [9.559, 1.511, 11.573], [6.925, 3.683, 11.41], [9.23, 7.217, 6.001], [3.218, 1.492, 11.533], [6.472, 7.755, 11.677], [4.45, 5.246, 9.812], [9.184, 4.487, 9.148], [0.32, 2.084, 10.752], [4.172, 0.146, 9.043], [3.769, 6.384, 10.886], [8.364, 4.357, 11.661], [10.003, 6.221, 10.958], [10.407, 7.882, 12.9], [9.415, 7.525, 11.699], [7.96, 9.428, 8.281], [1.62, 1.429, 11.419], [7.596, 10.647, 10.561], [6.523, 4.466, 5.789], [3.907, 4.44, 5.652], [3.986, 0.092, 5.898], [8.001, 9.252, 9.85], [1.427, 7.761, 5.823], [8.323, 10.082, 6.854], [5.748, 4.366, 12.244], [3.201, 5.367, 12.088], [5.176, 6.732, 5.89], [1.083, 5.178, 8.476], [6.45, 5.825, 8.007], [5.37, 0.556, 8.037], [8.999, 1.132, 20.061], [7.986, 5.272, 18.038], [8.794, 3.529, 22.341], [3.519, 6.759, 14.988], [10.91, 9.102, 18.813], [10.445, 5.138, 20.368], [8.795, 7.31, 23.72], [1.8, 6.064, 22.138], [5.295, 3.535, 22.35], [7.045, 4.646, 22.624], [5.293, 7.313, 23.726], [8.893, -0.252, 18.546], [7.045, -0.598, 22.632], [1.795, 3.534, 22.35], [10.544, 0.764, 24.113], [3.816, 2.187, 19.599], [3.544, 0.769, 24.12], [5.294, 2.065, 23.744], [7.045, 0.766, 24.11], [1.727, 5.961, 19.956], [8.689, 6.046, 19.938], [10.585, 2.213, 20.55], [3.545, 8.462, 24.157], [3.545, 3.214, 24.163], [6.993, 2.033, 19.978], [3.862, 3.017, 16.508], [10.541, 3.21, 24.162], [1.798, 8.788, 22.34], [5.287, 0.816, 22.157], [8.854, 5.409, 15.206], [3.543, 6.019, 24.104], [7.056, -0.414, 20.52], [8.793, 0.812, 22.155], [11.417, 0.579, 18.412], [10.957, 5.004, 13.738], [7.128, 4.729, 20.46], [9.594, 9.652, 14.856], [7.154, 3.413, 18.598], [4.873, 8.504, 16.552], [5.283, 6.064, 22.14], [7.308, 6.212, 16.275], [1.797, 7.312, 23.725], [7.047, 8.457, 24.152], [3.545, -0.593, 22.638], [8.795, 8.784, 22.334], [1.497, 7.809, 19.789], [10.571, -0.362, 20.558], [5.293, 8.789, 22.34], [7.52, 8.86, 18.87], [1.794, 2.064, 23.745], [5.195, 0.728, 20.1], [10.546, 6.014, 24.092], [1.789, 1.354, 20.042], [10.545, 4.645, 22.624], [3.544, 4.652, 22.629], [5.386, 5.966, 20.01], [6.968, 7.262, 20.055], [7.048, 3.211, 24.163], [4.537, 7.371, 18.787], [3.481, -0.163, 20.566], [7.043, 6.017, 24.091], [1.796, 0.816, 22.158], [8.795, 2.062, 23.741], [3.54, 5.014, 20.467], [9.039, 2.51, 18.285], [10.543, 8.455, 24.15], [2.352, 5.44, 18.165], [10.72, 2.171, 17.208], [10.546, -0.599, 22.633], [9.314, 7.775, 19.185], [8.793, 6.058, 22.136], [3.425, 3.844, 18.333], [8.382, 0.217, 14.779], [5.435, 1.737, 14.782], [10.809, 8.912, 16.802], [1.564, 7.022, 13.778], [0.622, 6.48, 15.611], [5.336, 5.505, 16.389], [6.133, 2.251, 17.222], [4.982, 2.0, 16.233], [8.682, 1.515, 15.4], [4.347, 0.579, 16.568], [8.049, 0.159, 13.224], [5.4, 9.685, 18.636], [4.295, 8.699, 18.023], [2.908, 9.2, 18.022], [5.972, 6.685, 14.526], [5.702, 9.018, 12.453], [11.337, 0.721, 15.774], [4.37, 4.642, 14.29], [7.45, 7.911, 17.096], [5.087, -0.587, 15.041], [5.367, 4.449, 18.695], [10.712, 3.923, 16.049], [4.763, 5.95, 15.022], [10.394, 5.148, 15.179], [1.585, 9.07, 14.648], [1.609, 2.893, 18.429], [11.05, 9.735, 15.559]]}, "run_times": ["melt and quench of 2 cells with the learned potential PET-MAD, 64 runs (171 atoms): 2,550 to 6,141 s each on 4 vCPUs (AMD EPYC, Intel Xeon).", "r²SCAN relaxation, 126 runs (171 atoms): 370 to 3,231 s each on 16 vCPUs (AMD EPYC, Intel Xeon).", "HSE06 single point, 4 runs (171 atoms): 713 to 1,000 s each on 16 vCPUs (AMD EPYC)."]}